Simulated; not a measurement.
{"formula": "NdNiSi2", "space_group": "Cmcm", "property": "orbital make-up of the electronic states", "method": {"name": "r²SCAN, with Löwdin's projections of the states", "program": "our DFT code", "known_error": "In our tests on 61 crystals, our DFT code and VASP agreed within 0.05 eV on a centre and 1 point on a share nine times in ten, but another choice of orbitals often changes a share by 10 to 60% of itself, and typically moves a centre by 0.1 eV, or by 0.3 for an early metal's d and 0.7 for a metal's p."}, "notes": ["Our DFT code projects the states on free atoms' orbitals, made orthogonal by Löwdin's method, and our own script averages over energy, so counts and shares are approximate.", "A shell's centre is the mean energy of the middle 80% of its filled states, over all its element's atoms, and its marks are the means around their 10% and 90% points. Its count includes its share of the bonds, so a formally empty shell has one too.", "Energies are from the Fermi level, and states are counted down to −12 eV, or −17 for Nd 5d and Si 3p. A shell may have gaps between its marks, so its centre is a mean and needn't be a level. Weight in a distant band can pull a mark far out, and the centre too.", "Densities of states are of both spins, and are converged to about 5%, except beside narrow peaks and in dips. Those at the Fermi level are averaged over about 0.1 eV, so beside a steep edge they take in its tail.", "The rest of the states lies in shells that aren't named, such as most elements' outer s, or in no orbital, as between the atoms. Most metals' empty p shells aren't projected on, so their neighbours' counts and shares take in part of that weight.", "The d shell of Nd is wide enough to take in part of the neighbours' states, so its weight in the filled states and at the Fermi level can be too high.", "The remaining notes are on the crystal's structure and ground state.", "Nd is calculated as trivalent, with its 4f electrons held in the core, so their moment and levels are left out. Its PAW file is pslibrary's, regenerated with an added f projector that was set by agreement with VASP."], "values": {"filled_shells": {"Nd 5d": {"electrons_per_atom": 2.4, "centre_eV": -2.75, "lower_mark_eV": -8.0, "upper_mark_eV": -0.5}, "Ni 3d": {"electrons_per_atom": 8.9, "centre_eV": -2.49, "lower_mark_eV": -3.9, "upper_mark_eV": -1.2}, "Si 3p": {"electrons_per_atom": 2.9, "centre_eV": -3.42, "lower_mark_eV": -7.1, "upper_mark_eV": -1.0}}, "states_at_the_fermi_level_per_eV_per_atom": 0.4, "mean_states_per_eV_per_atom_in_ranges_from_the_fermi_level": {"−1.5 to 0 eV": 0.56, "−0.3 to 0 eV": 0.4, "0 to 0.3 eV": 0.34, "0 to 1.5 eV": 0.28}, "shares_at_the_fermi_level_percent": {"Nd 5d": 34, "Si 3p": 28, "Ni 3d": 25, "the rest": 12}, "states_at_the_fermi_level_per_eV_per_atom_of_its_element": {"Nd 5d": 0.55, "Ni 3d": 0.41, "Si 3p": 0.22}}, "structure": {"cell": {"a": 4.139, "b": 16.405, "c": 4.046}, "sites": [["Nd", "4c", 0, 0.1069, 0.25], ["Ni", "4c", 0, 0.3185, 0.25], ["Si", "4c", 0, 0.459, 0.25], ["Si", "4c", 0, 0.7501, 0.25]], "relaxed_in": "r²SCAN", "starting_structure": "a calculated one from the Materials Project"}, "ground_state": {"method": "r²SCAN", "program": "our DFT code", "energy_above_hull_meV_per_atom": 0, "magnetic_order_without_4f_moments": "none"}, "notes_on_the_results": {"notes": ["Within 1.5 eV of the Fermi level the density of states, per eV and atom and averaged over about 0.1 eV, is highest (0.84) at the lower end of that range. Within 1.5 eV of the Fermi level it is lowest (0.19) at +0.55 eV."]}, "run_times": {"this_property": ["Our DFT code, r²SCAN single point with density of states (8 atoms, 9×9×9 k-mesh, 16×16×16 k-mesh for the density of states): 23 s on 16 vCPUs (AMD EPYC)."]}}